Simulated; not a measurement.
{"formula": "Sr4Cu2O7", "space_group": "P2_1/c", "property": "point defect", "of": {"defect": "N on O's site", "site": ["O", "2a", 0, 0, 0]}, "method": {"name": "r²SCAN supercell at one k-point, searched from several starting structures in PBEsol, corrected for its size, and set against HSE06's band edges", "program": "VASP 6.6.1, with our DFT code for the band edges and the permittivity, and pydefect 0.10.1 for the correction", "known_error": "Twenty-four acceptors' levels were 0.26 eV from measured ones on average, and mostly too deep; formation energies were 0.5 eV off for Schottky and Frenkel pairs, nearly all in halides, and a like calculation of neutral oxygen vacancies was 0.8 eV off."}, "notes": ["Only the nearest neighbours are listed, so longer bonds may be left out.", "The remaining notes are on the crystal's structure and ground state.", "In our tests on oxides and fluorides of Cu or Ag that is beyond divalent, the gap in r²SCAN was typically 45 to 65% narrower than HSE06's, which may itself be too wide."], "caution": "Some of these results are doubtful; see the notes after them.", "structure": {"cell": {"a": 6.711, "b": 5.449, "c": 10.74, "beta": 113.7}, "sites": [["Sr", "4e", 0.2876, 0.2247, 0.2051], ["Sr", "4e", 0.2876, 0.7339, 0.4397], ["Cu", "4e", 0.0006, 0.2437, 0.3831], ["O", "2a", 0, 0, 0], ["O", "4e", 0.0007, 0.5066, 0.7749], ["O", "4e", 0.3081, 0.7277, 0.1892], ["O", "4e", 0.3092, 0.2361, 0.4646]], "relaxed_in": "r²SCAN", "starting_structure": "a calculated one from the Materials Project"}, "values": {"host_band_gap_eV": 2.17, "stable_charges": [2, 1, 0], "transition_levels": [{"charges": "+2/+1", "above_valence_band_eV": 0.85, "below_conduction_band_eV": 1.33}, {"charges": "+1/0", "above_valence_band_eV": 1.24, "below_conduction_band_eV": 0.93}], "formation_energy_with_fermi_level_at_valence_band_top_eV": {"+2": 2.35, "+1": 3.19, "0": 4.43, "-1": 6.72}, "formation_energy_with_fermi_level_in_mid_gap_eV": 4.28, "growth_for_these_energies": {"chemical_potentials_from_elements_at_0_K_eV": {"N": -1.03, "O": -0.77}, "in_equilibrium_with": ["N₂ gas at 1000 K and 1 bar", "solid Sr₂CuO₃ from the Materials Project"]}, "unpaired_electrons": {"+2": 1, "+1": 0, "0": 1}}, "ground_state": {"method": "r²SCAN", "program": "our DFT code", "energy_above_hull_meV_per_atom": 0, "magnetic_order": "none"}, "notes_on_the_results": {"notes": ["Charges from +3 to −1 were calculated, in a supercell of 104 atoms whose images lie 10.9 Å apart. There, at one mean-value k-point, away from Γ, VASP relaxed 16 defect structures with PBEsol, and then, with r²SCAN, the best at each charge that the defect held. A relaxation stops, often at its first step in the second functional, once it is predicted to gain under 4 meV more in the first or 8 meV in the second, and that gain is counted. One that runs out of steps may have up to 50 meV left. The size correction (after Kumagai and Oba) uses a static permittivity of 11.6 to 16.5 by axis. Of three sites it is on the one that is lowest at a charge of −1, by 0.12 and 0.25 eV in PBEsol. Its other charges were started only there, and on another site its levels may differ. Of the four sites that O has, only three were calculated.", "Aligned by the mean electrostatic potential, HSE06's valence-band top lies 0.77 eV below r²SCAN's, and its conduction-band bottom 0.35 eV above r²SCAN's, whose gap is 1.05 eV with the supercell's settings. Unless it is said below, a deep level stays put while those edges move, so its depth changes by that edge's shift.", "No negative state was found to be stable in the gap (though the crossing (0/−1) lies only 0.12 eV inside the conduction band).", "At a charge of 0, with one unpaired electron and 69% of the atoms' spin on one N, it has 2 Cu at 1.84 Å and 4 Sr at 2.58 to 2.74 Å, where O had 2 Cu at 1.88 Å and 4 Sr at 2.59 Å. At a charge of +1, it has 1 O at 1.41 Å, 2 Cu at 1.84 to 1.95 Å and 2 Sr at 2.51 to 2.72 Å, where O had 2 Cu at 1.88 Å and 4 Sr at 2.59 Å (of which 2 Sr are now 2.85 to 3.05 Å away), and lies 0.4 Å off the site, and one O atom has moved 1.1 Å towards the defect's site. At a charge of +2, with one unpaired electron and 75% of the atoms' spin on one N and one O, it has 1 O at 1.34 Å, 2 Cu at 1.85 to 1.97 Å and 2 Sr at 2.74 to 2.79 Å, where O had 2 Cu at 1.88 Å and 4 Sr at 2.59 Å (of which 2 Sr are now 2.92 Å away), and lies 0.3 Å off the site, and one O atom has moved 1.1 Å towards the defect's site.", "By these energies the crystal can't form from O₂ at 1000 K and 1 bar (−1.10 eV for O), so the growth that needs the least of that gas is taken, whether or not it is the best.", "With the Fermi level at the valence-band top, the formation energy is 3.79 eV at a charge of +3. By these runs that charge is never stable, and in a larger cell the defect may not keep it."]}, "run_times": {"this_property": ["Our DFT code, r²SCAN single point (26 atoms, 36 k-points): 17 s on 4 vCPUs (AMD EPYC).", "Our DFT code, HSE06 single point with band energies (26 atoms, 50 k-points, bands at 5 k-points): 6.5 min on 16 vCPUs (AMD EPYC).", "Our DFT code, r²SCAN single point with band energies (26 atoms, 64 k-points, bands at 4 k-points): 11 s on 16 vCPUs (Intel Xeon).", "Our DFT code, r²SCAN DFPT Γ-point phonons, permittivity and Born charges with their ground state (26 atoms, 72 k-points, further k-points of its own for the field's response): 2.9 min on 16 vCPUs (AMD EPYC).", "pydefect, finite-size charge corrections, 17 runs: 2 to 8 s each on 4 vCPUs (AMD EPYC), summing to 51 s.", "Its runs, timed or not, include those on the perfect crystal, and any on an element, but not those behind its hull of competing phases."]}}